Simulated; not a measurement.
{"formula": "Hf2Pd2AlSb", "space_group": "I-42d", "property": "self-trapping of a carrier as a small polaron", "of": {"carrier": "electron"}, "method": {"name": "r²SCAN supercell at one k-point, searched from several distortions in PBEsol, with the carrier's self-interaction avoided by taking its energy from an orbital of the distorted, neutral cell and its forces from a run with a twentieth of it", "program": "VASP 6.6.1, with our DFT code for the permittivities", "known_error": "In 34 cases in oxides and halides, of which only three were free holes, it agreed with measurement on whether a carrier traps itself."}, "notes": ["A starting distortion around a single atom was calculated for Hf and Pd, and for no other element.", "The values leave out spin–orbit coupling.", "The remaining notes are on the crystal's structure and ground state.", "In an intermetallic compound, boride, carbide or silicide of a transition metal, the gap in r²SCAN can be too wide as well as too narrow."], "values": {"trapping_energy_eV": 0.0}, "structure": {"cell": {"a": 6.245, "c": 12.492}, "sites": [["Hf", "8c", 0, 0, 0.2449], ["Pd", "8d", 0.2425, 0.25, 0.125], ["Al", "4a", 0, 0, 0], ["Sb", "4b", 0, 0, 0.5]], "relaxed_in": "r²SCAN", "starting_structure": "a calculated one from the Open Quantum Materials Database"}, "ground_state": {"method": "r²SCAN", "program": "our DFT code", "energy_above_hull_meV_per_atom": 0, "magnetic_order": "none"}, "notes_on_the_results": {"notes": ["The supercell has 60 atoms, and its images lie 11.7 Å apart. In that cell, at one mean-value k-point, away from Γ, VASP relaxed two starting distortions with PBEsol, in which none bound the electron, and then the likeliest of them with r²SCAN. In r²SCAN, at that k-point, the undistorted cell's lowest empty orbital is 54% on Pd and 40% on Hf, counting only what lies within spheres about the atoms, which would miss much of it if it is s-like.", "No self-trapped electron was found. From the likeliest starting structure it spread too far to count as localised in both functionals, even when the forces that it exerts on the atoms were artificially increased. So the trapping energy is given as 0. A large polaron, wider than the cell, isn't ruled out."]}, "run_times": {"this_property": ["Our DFT code, r²SCAN single point (12 atoms, 36 k-points): 18 s on 4 vCPUs (Intel Xeon).", "Our DFT code, r²SCAN DFPT Γ-point phonons, permittivity and Born charges with their ground state (12 atoms, 147 k-points, further k-points of its own for the field's response): 4.9 min on 16 vCPUs (Intel Xeon)."]}}